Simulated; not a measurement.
{"property": "core-level binding energies and their shifts (XPS)", "surface": "hydroxylated bixbyite In₂O₃(111), with 3.4 bridging OH per nm²", "species": "What this step leaves on the surface.", "step": "First ligand exchange, on hydroxylated bixbyite In₂O₃(111), with 3.4 bridging OH per nm²: SiMe₃(NMe₂) binds at O–H and loses NMe₂ as HNMe₂", "equation": "O–H* + SiMe₃(NMe₂) → O–SiMe₃* + HNMe₂", "notation": "A star marks what is bound to the surface. Me is methyl and NMe₂ is dimethylamido.", "molecules": ["SiMe₃(NMe₂), (dimethylamino)trimethylsilane (DMATMS)", "HNMe₂, dimethylamine"], "structure_from": "r²SCAN+rVV10 in our DFT code relaxed it, after a search with a learned potential. In that functional the step's energy is -1.06 eV, where a negative one is downhill. That doesn't show that the step occurs, and the product may have lower forms.", "series": ["Core levels after a step on several surfaces: SiMe₃(NMe₂) binds at X–H and loses NMe₂ as HNMe₂, changing the surface", "Core levels after a step on hydroxylated bixbyite In₂O₃(111), with 3.4 bridging OH per nm²: a precursor of Si binds at O–H and loses NMe₂ as HNMe₂, changing the rest of the precursor"], "slab": "The slab was cut from the bulk crystal, with 3 trilayers, of which the lowest is held. Water was split on it, at places that were sought with the learned potential PET-MAD and ranked in r²SCAN+rVV10. Its back has the same ending, which is held too. Here its cell has 78 O, 48 In, 20 H, Si and 3 C in all, on 1.78 nm², which makes 0.56 of the added species per nm².", "definition": "A binding energy is the energy that takes one electron out of that atom's core shell, with the other electrons relaxed and the nuclei held, as in the main line of an X-ray photoelectron spectrum (XPS). It counts from the clean face's vacuum level, with the substrate's own lines held where they are on the clean face, as spectra are aligned in practice. A measured spectrum counts from the sample's Fermi level, and so lies several eV lower, so it's the distances between the lines here, the substrate's included, that compare with one. A shift is this line less the other, so that a positive one is a higher binding energy. Its initial-state part is the change in the depth of the shell's Kohn–Sham level without a hole, and its final-state part is the rest, which is negative where the hole is better screened. Satellites, multiplets and vibrations are left out.", "method": "Plane-wave PAW DFT in VASP 6.6.1, in r²SCAN, HSE06 and PBEsol, all on that one structure, with a cutoff of 450 eV, real-space projectors, Gaussian smearing of 0.05 eV, the Γ point, and the Coulomb kernel cut off across the vacuum. The PAW files are O, In_d, H, Si_GW and C. Each energy is the difference of two self-consistent total energies, with and without the hole (ΔSCF). The hole is spherical and has no spin, and the rest of the core is frozen. The runs have no spin. The electron leaves the slab. Our own classical correction turns the thin slab, with a hole in every cell, into a thick solid with one hole. It treats the hole as a charge in a layered dielectric (after Komsa and Pasquarello, Phys. Rev. Lett. 110, 095505, 2013), whose permittivity is the slab's own answer to a field in r²SCAN. With a hole the bands' fillings are held, with few or no empty bands, so VASP's warnings of too few bands and of their order are expected. The energy is minimised until a step gains under 3 meV, or for at most 16 steps (twice, if those still gain over 30), in PBEsol from the ground state's orbitals, and then in each other functional from the last one's. That aims at the state which grows out of the ground state, though where the hole pulls an empty level down, electrons can drift into it. Charges are Bader's, from critic2, and count the hole's own. They're only a rough guide to a shift, since a hole makes its atom's basin swell, and the border between two atoms of one element moves easily. So a species' gain of Bader electrons overstates what the hole draws from the slab, most of all where its atom is bonded to the surface. A bond here is a distance within about 0.4 Å of the sum of two covalent radii. For H that is 0.3 Å, so a line's fragment may be named without an H that bridges to the surface.", "scale": "The calculation gives only differences, so each functional is made to match one measured line of each element, which no shift depends on: Si 2p3/2 at 107.1 eV in SiH4 gas (our estimate from the 107.3 eV that Ozaki et al., 2016 give for Si 2p, which we take for the doublet's centre); C 1s at 290.84 eV in CH4 gas (as given by Wang and Chong, 2025); O 1s at 539.9 eV in H2O gas (as given by Ozaki et al., 2016); In 3d5/2 at 443.9 eV from the Fermi level in indium (as given by the X-Ray Data Booklet), with HSE06 made to match r²SCAN on InMe3 gas instead. ", "known_errors": "Our lab check was on OH, water and small molecules on oxides, half of them on TiO₂. r²SCAN missed 14 measured shifts between two lines of one element in one sample by 0.30 eV on average, or 11% of their mean size (HSE06 by 0.31 eV and PBEsol by 0.29 eV), and by 1.1 at most, and had the right sign in 14 of the 14 of 0.2 eV or more. It missed 4 distances between lines of unlike elements by 0.34 eV on average, or 0.16% (HSE06 by 0.26 eV and PBEsol by 0.53 eV), and by 0.5 at most. That met our own marks. It had no case like this one, with such a species on this sort of substrate, so these values' errors may be larger. The scale of In is set in a metallic crystal, and carries over to other materials less well. On such scales r²SCAN's binding energies of gases were off from measurements by -0.1 to +0.1 eV for Sn, -1.2 to -0.3 eV for Ti, -1.1 to -0.3 eV for Cr, +0.3 to +0.4 eV for Fe and +0.2 to +0.9 eV for Co (at most 0.3%), and no other element was tested. A distance between such a line and another element's has that error too, and shifts between like compounds should be surer. On the molecules by which we chose the PAW files, r²SCAN's shifts differed on average from those of all-electron PySCF, whose whole core relaxes, by 0.18 eV for Si (7%; 6 molecules; 0.11 eV in the final-state part alone), 0.05 eV for C (1%; 10 molecules; 0.03 eV in the final-state part alone), 0.03 eV for O (2%; 8 molecules; 0.05 eV in the final-state part alone) and 0.04 eV for In (2%; 3 molecules; 0.08 eV in the final-state part alone). In tests on a few insulators and semiconductors, a line moved by 0.03 eV on average and 0.16 at most with the holes twice as far apart, at the same coverage (21 holes, in PBEsol); by 0.03 eV on average and 0.10 at most with a thicker slab (9 holes, in PBEsol); by 0.01 eV on average and 0.08 at most with a finer k-mesh (15 holes, in PBEsol); by 0.03 eV on average and 0.13 at most with a cutoff of 600 eV and exact projectors (9 holes, in r²SCAN). Between our thin slabs of one compound, the distance of the substrate's own lines from each other varies by up to about 0.4 eV (0.7 in SrTiO₃). No shift of a surface species from a free molecule was checked against measurements, and such a one also has the error of the face's vacuum level. The lines are for this coverage, and include the field of the species in the other cells. In three PBEsol tests outside metals, a quarter of the coverage moved a line by 0.14 to 0.37 eV, or 14 to 27% of the species' change to the vacuum level. A line also depends on its structure: bonds 0.02 Å shorter moved one molecule's Hf 4f by 0.22 eV.", "substrate": {"about": "Its own lines are of a hole on one atom near the clean slab's middle, which is only 4 Å under its outermost atoms, moved by their initial-state shifts to the mean of that element's atoms there.", "binding_energy_eV": {"In 3d5/2": {"r²SCAN": 448.24, "HSE06": 448.26, "PBEsol": 448.19}, "O 1s": {"r²SCAN": 533.87, "HSE06": 533.83, "PBEsol": 534.06}}, "standard_deviation_of_those_atoms'_levels_in_r²SCAN_eV": {"In": 0.26, "O": 0.22}, "electronic_permittivity_in_the_slab's_middle_in_r²SCAN": 4.3, "change_of_the_vacuum_level_from_the_clean_face's_in_r²SCAN_eV": 0.07}, "lines": [{"line": "Si 2p3/2", "atom": "Si1", "which_is": "Si in C3H9Si, bonded to 3 C, and to O of the surface", "atoms_like_it_with_itself": 1, "bond_lengths_ang": {"C": [1.87, 1.88, 1.88], "surface O": [1.64]}, "height_over_the_clean_face's_outermost_heavy_atom_ang": 1.5, "binding_energy_eV": {"r²SCAN": 104.87, "HSE06": 104.9, "PBEsol": 104.81}, "shifts": [{"from": "free SiMe3(NMe2)'s Si bonded to N and 3 C", "eV": {"r²SCAN": -0.98, "HSE06": -0.98, "PBEsol": -1.04}, "initial-state_part_in_r²SCAN_eV": -0.05, "final-state_part_in_r²SCAN_eV": -0.93}], "in_r²SCAN": {"bader_charge_without_and_with_the_hole_e": [2.91, 2.29], "species'_gain_of_bader_electrons_with_the_hole": 0.27, "correction_for_the_hole's_images_already_included_eV": 2.09}}, {"line": "C 1s", "atom": "C2", "which_is": "C in C3H9Si, bonded to 3 H and Si", "atoms_like_it_with_itself": 3, "bond_lengths_ang": {"H": [1.09, 1.1, 1.1], "Si": [1.88]}, "height_over_the_clean_face's_outermost_heavy_atom_ang": 1.4, "binding_energy_eV": {"r²SCAN": 288.5, "HSE06": 288.55, "PBEsol": 288.48}, "shifts": [{"from": "free SiMe3(NMe2)'s C bonded to 3 H and Si", "eV": {"r²SCAN": -1.17, "HSE06": -1.15, "PBEsol": -1.26}, "initial-state_part_in_r²SCAN_eV": -0.02, "final-state_part_in_r²SCAN_eV": -1.15}], "in_r²SCAN": {"bader_charge_without_and_with_the_hole_e": [-0.71, -1.39], "species'_gain_of_bader_electrons_with_the_hole": 0.11, "range_of_the_like_atoms'_initial-state_shifts_from_this_one_eV": [-0.3, 0.08], "correction_for_the_hole's_images_already_included_eV": 2.06}}, {"line": "O 1s", "atom": "O3", "which_is": "surface O bonded to 2 In, and to Si of the species", "atoms_like_it_with_itself": 1, "bond_lengths_ang": {"In": [2.25, 2.3], "species Si": [1.64]}, "height_over_the_clean_face's_outermost_heavy_atom_ang": 0.0, "binding_energy_eV": {"r²SCAN": 534.56, "HSE06": 534.5, "PBEsol": 534.63}, "shifts": [{"from": "the substrate's own line", "eV": {"r²SCAN": 0.69, "HSE06": 0.67, "PBEsol": 0.58}, "initial-state_part_in_r²SCAN_eV": 0.0, "final-state_part_in_r²SCAN_eV": 0.69}], "in_r²SCAN": {"bader_charge_without_and_with_the_hole_e": [-1.5, -0.89], "correction_for_the_hole's_images_already_included_eV": 1.92}}], "agreement_of_the_functionals": {"shifts_whose_sign_they_agree_on": 3, "shifts_whose_sign_they_disagree_on": 0, "their_mean_span": "0.10 eV, or 10% of the shifts' mean size"}, "clean_face's_top_atoms'_binding_energies_in_r²SCAN_eV": ["O bonded to H and 2 In, 0.0 Å deep: 535.39", "O bonded to H and 3 In, 0.3 Å deep: 536.43", "O bonded to 3 In, 0.8 Å deep: 533.67", "O bonded to 4 In, 2.2 Å deep: 533.57", "O bonded to 4 In, 1.9 Å deep: 534.00"], "structure": {"about": "In Å, with z along the outward normal. The atoms with lines are numbered, and the rest of the species and the slab's nearest atoms follow.", "cell_ang": [[14.324, 0.0, 0.0], [-7.162, 12.405, 0.0], [0.0, 0.0, 24.0]], "atoms": ["Si1 0.00 0.00 0.00", "C2 -0.40 -1.84 -0.10", "O3 0.20 0.61 -1.50", "H 0.44 -2.41 -0.52", "H -0.59 -2.26 0.89", "H -1.29 -2.01 -0.71", "C 1.60 0.19 0.96", "H 1.46 0.02 2.03", "H 2.01 1.20 0.84", "H 2.34 -0.54 0.62", "C -1.41 0.89 0.84", "H -1.22 1.96 0.91", "H -1.60 0.51 1.84", "H -2.33 0.76 0.26", "H 3.78 0.08 -0.86", "In 1.95 1.26 -2.76", "In -1.56 1.10 -2.91", "O 0.24 1.94 -3.76", "O 2.06 -3.18 -2.44", "In 0.38 -2.24 -3.27", "O -1.36 -1.11 -3.42", "O 3.73 0.16 -1.82", "O -3.50 0.30 -2.44", "O 1.88 -0.66 -3.73", "O 2.01 3.35 -2.18", "In -3.49 -1.63 -3.27", "O -1.83 3.21 -2.34", "O -0.23 -4.34 -3.42"]}, "run_times": ["the ground state of a slab in VASP, in PBEsol and then r²SCAN and then HSE06, with its answer to a field (150 atoms): 4,805 s on 16 vCPUs (Intel Xeon).", "a core hole of a slab in VASP, in PBEsol and then r²SCAN and then HSE06, 3 runs (150 atoms): 2,599 to 3,492 s each on 16 vCPUs (AMD EPYC, Intel Xeon)."]}